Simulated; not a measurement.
{"formula": "K5La4Si4O16F", "space_group": "I-4", "property": "elastic stiffness", "method": {"name": "r²SCAN, from the stresses under strains of about 1% with the atoms relaxed, at 0 K", "program": "dft", "known_error": "In our tests of r²SCAN on semiconductors and insulators without moments, the bulk modulus was typically 6% from the measured one (167 crystals), and the shear modulus 4%, mostly too high (57)."}, "notes": ["The constants are the independent ones, in Voigt's notation, with x along a and y in the plane of a and b.", "The first three moduli are a polycrystal's, as Hill's means of Reuss's and Voigt's bounds, and they give the sound speeds and the Debye temperature. The hydrostatic bulk modulus is a single crystal's, in the limit of zero pressure. The minimum conductivity is Cahill's estimate of what vibrations alone would carry in the same solid fully disordered, at high temperature, and isn't the crystal's.", "An elastically stable crystal can still have unstable vibrations.", "The remaining notes are on the crystal's structure and ground state.", "The gap in r²SCAN is typically 20 to 30% too narrow, by our tests."], "structure": {"cell": {"a": 12.515, "c": 5.537}, "sites": [["K", "2a", 0, 0, 0], ["K", "8g", 0.0928, 0.3971, 0.4996], ["La", "8g", 0.1179, 0.8147, 0.5141], ["Si", "8g", 0.1035, 0.2456, 0.0078], ["O", "8g", 0.0364, 0.2062, 0.245], ["O", "8g", 0.0494, 0.199, 0.7608], ["O", "8g", 0.1149, 0.3758, 0.9963], ["O", "8g", 0.1995, 0.7752, 0.9549], ["F", "2b", 0, 0, 0.5]], "relaxed_in": "r²SCAN", "starting_structure": "a calculated one from the Materials Project"}, "values": {"bulk_modulus_GPa": 91.9, "shear_modulus_GPa": 40.1, "young_modulus_GPa": 105, "poisson_ratio": 0.31, "elastically_stable": true, "elastic_constants_GPa": {"C11": 160, "C12": 63.2, "C13": 57.1, "C33": 154, "C44": 37.2, "C66": 32.9, "C16": -10.4}, "density_g_per_cm3": 4.36, "hydrostatic_bulk_modulus_GPa": 91.9, "bulk_modulus_bounds_GPa": [91.9, 92.0], "shear_modulus_bounds_GPa": [38.9, 41.2], "universal_anisotropy_index": 0.29, "bulk_over_shear_modulus": 2.3, "young_moduli_along_x_y_z_GPa": [120, 120, 125], "linear_compressibilities_along_x_y_z_per_TPa": [3.48, 3.48, 3.91], "longitudinal_sound_speed_km_per_s": 5.77, "transverse_sound_speed_km_per_s": 3.03, "mean_sound_speed_km_per_s": 3.39, "debye_temperature_K": 414, "minimum_lattice_thermal_conductivity_W_per_m_K": 1.1}, "ground_state": {"method": "r²SCAN", "program": "dft", "energy_above_hull_meV_per_atom": 0, "magnetic_order": "none"}, "run_times": {"this_property": ["r²SCAN relaxation in a fixed cell for the elastic constants, 5 runs (30 atoms, 48 k-points): from 13 s (2 steps) to 53 s (5 steps) on 16 vCPUs, summing to 3.2 min."]}}